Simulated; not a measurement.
{"formula": "CaCu3Ni4O12", "space_group": "Im-3", "property": "magnetocrystalline anisotropy and orbital moments", "method": {"name": "r²SCAN with spin–orbit coupling, by second variation with a local stand-in for r²SCAN's exchange–correlation kernel in the spins' response", "program": "dft", "known_error": "On 20 ferromagnetic metals in our tests, given their measured structures and orders, it had the measured easy direction for 15 and the anisotropy constant within a factor of two for 10, but another order can reverse its sign."}, "notes": ["The finest k-mesh has 216 points, with 108 empty bands and a smearing of 0.1 eV.", "By its cubic symmetry the crystal has no anisotropy of second order.", "The remaining notes are on the crystal's structure and ground state.", "r²SCAN+U can choose the wrong magnetic order, or give one to a crystal that really has none."], "caution": "The crystal's structure or ground state is in some doubt; see the notes after the results.", "values": {"anisotropy_constant_MJ_per_m3": null}, "structure": {"cell": {"a": 7.163}, "sites": [["Ca", "2a", 0, 0, 0], ["Cu", "6b", 0, 0.5, 0.5], ["Ni", "8c", 0.25, 0.25, 0.25], ["O", "24g", 0, 0.1747, 0.3098]], "relaxed_in": "r²SCAN+U (U = 3 eV on Cu and 2.4 eV on Ni)", "starting_structure": "a calculated one from the Materials Project"}, "ground_state": {"method": "r²SCAN+U", "program": "dft", "energy_above_hull_meV_per_atom": 54, "magnetic_order": "ferromagnetic"}, "notes_on_the_results": {"notes": ["None of the figures below is given as a value, since it is an oxide or a halide that comes out as a metal, which is often false and then spoils the anisotropy.", "Spin–orbit coupling is added to the collinear state by second variation. In r²SCAN the spin moments within atomic spheres are Cu 0.05, Ni 0.76 μB. This calculation leaves out the U, so its moments and gap differ from the ground state's. The net spin moment gives μ₀M = 0.19 T.", "Orbital moments within atomic spheres, in second variation, with the spins along a, and positive where parallel to the atom's spin: Ni 0.031 μB.", "The remaining notes are on the crystal's structure and ground state.", "The crystal comes out as a metal with its U, which suits insulators: a U favours moments, and an order of charges or orbitals that would open a gap can be missed."]}, "run_times": {"this_property": ["r²SCAN single point with force-theorem magnetic anisotropy, 2 runs (20 atoms, 6×6×6 k-mesh, spin-polarised): 30 to 36 s each on 16 vCPUs (AMD EPYC)."]}}